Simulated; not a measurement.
{"formula": "Y2NiGa8", "space_group": "P4/mmm", "property": "optical response and colour of a metal", "method": {"name": "r²SCAN", "program": "dft", "known_error": "In our tests on 21 metals, its reflectance near 633 nm missed the measured one by 4 percentage points in the median, but by 19 to 28 in copper, TiN and AuAl₂, and in an earlier test by 38 in VN."}, "notes": ["The spectrum is that of independent particles, without local fields or spin–orbit coupling. The free electrons' damping isn't calculated, but taken as 0.1 eV. The transitions between bands are smeared by 0.1 eV, and their lifetimes, which would smooth peaks and dips, are left out.", "A reflectance is a flat surface's at normal incidence, and the colour is that of its mirror reflection in daylight. They and ε are means over polarisations. The film is free-standing and has that mean ε, and the sunlight is AM1.5G. The sphere is far smaller than the wavelength, and a value for a range is a mean over photon energy.", "The lowest plasmon is taken as the first energy at which ε₁ rises through zero with an ε₂ under 2, or under 5 if that zero is sharp. The strongest peak of energy loss can lie far higher. Over 8 eV ε₁ often grazes zero, so the plasmon can be many eV wide, and another zero could have counted. Its energy hasn't been tested against measurement."], "values": {"unscreened_plasma_energy_of_free_electrons_eV": 5.37, "least_unscreened_plasma_energy_over_polarisations_eV": 3.85, "polarisation_of_plasmon_and_onset": "across c", "lowest_plasmon_eV": 14.54, "interband_onset_eV": null, "reflectance_percent": {"450 nm": 66, "550 nm": 64, "633 nm": 64, "650 nm": 64}, "permittivity_at_633_nm": {"ε1": -5.9, "ε2": 30}, "interband_ε2": {"0.5 eV": 77, "0.75 eV": 54, "1 eV": 41, "1.25 eV": 33, "1.5 eV": 31, "2 eV": 29, "3 eV": 16, "5 eV": 6.6}, "plasmonic_quality_−ε1/ε2_at_633_nm": 0.19, "colour_CIELAB": {"L*": 84, "a*": -1, "b*": -1, "C*": 1}, "sunlight_absorbed_by_an_opaque_piece_percent": 32, "daylight_through_a_10_nm_film_percent": 14, "width_of_hyperbolic_range_eV": 0.0, "absorption_of_a_small_sphere_in_water_um2_per_um3": {"400 to 700 nm": 11, "700 to 1350 nm": 4.0}, "mean_interband_ε2_from_800_to_2500_nm": 44}, "structure": {"cell": {"a": 4.228, "c": 10.987}, "sites": [["Y", "2g", 0, 0, 0.3075], ["Ni", "1a", 0, 0, 0], ["Ga", "2e", 0, 0.5, 0.5], ["Ga", "2h", 0.5, 0.5, 0.2992], ["Ga", "4i", 0, 0.5, 0.1174]], "relaxed_in": "r²SCAN", "starting_structure": "a calculated one from the Alexandria database"}, "ground_state": {"method": "r²SCAN", "program": "dft", "energy_above_hull_meV_per_atom": 35, "magnetic_order": "none"}, "notes_on_the_results": {"notes": ["The free electrons' plasma energy is 5.37 eV (6.0 across c and 3.8 along c). The plasmon is given for light polarised across c, where the crystal conducts best. With the transitions between bands, the lowest plasmon lies at 14.54 eV, where that polarisation's ε₁ rises through zero and ε₂, with the free electrons' part, is 0.26.", "For light polarised across c, the ε₂ of the transitions between bands is already over 1 at 0.3 eV, the lowest energy that is looked at, so no onset is given. A clear window, in which it stays under 1 just above the plasmon, is looked for only where the plasmon lies under 5 eV.", "At 633 nm, by axis, ε is −9.5 + 28i across c and 1.3 + 35i along c. Depending on the polarisation, it reflects 66% across c and 62% along c, a contrast of 4 points.", "The absorption of a small sphere of it in water has no strong, clear peak between 0.5 and 5 eV, but rises to 81 μm² per μm³ by 5 eV. The sphere's plasmon needs ε₁ near −3.5 and a small ε₂.", "From 1.85 eV to 2.12 eV, ε₁ is negative for one polarisation and positive for another, and that is the widest of several such stretches. But to count as hyperbolic it has to be larger in size than ε₂ in both, and no such range is 0.05 eV wide. Within that stretch it comes nearest at 1.96 eV, where ε is −9.5 + 28i across c and 1.3 + 35i along c."]}, "run_times": {"this_property": ["r²SCAN single point with independent-particle optics (11 atoms, 300 k-points, 75-point k-mesh for the optics, 147 bands, k·p interpolation between the k-points): 98 s on 4 vCPUs (AMD EPYC)."]}}